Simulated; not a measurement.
{"formula": "BaSrAs", "space_group": "P2_1/m", "property": "magnetic moments under pressure", "method": {"name": "r²SCAN+rVV10, from cells of slightly less and more volume with the shape and atoms relaxed, at 0 K", "program": "dft", "known_error": "In our tests of r²SCAN on three strongly magnetic metals, the net moment's fall with pressure was within 12% of the measured one in two of them, but three times too small in YFe₂, and in 29 crystals whose d ln m/d ln V was 1 or more, another meta-GGA found no magnetic order in half, and typically differed by a factor of two in the rest."}, "notes": ["Its molecules, chains or layers are only weakly bound to one another, so the modulus, and any slope per GPa, is rough."], "caution": "Some of these results are doubtful; see the notes after them.", "values": {"log_moment_slope_with_log_volume": -0.31, "hydrostatic_bulk_modulus_GPa": 13.7}, "structure": {"cell": {"a": 7.79, "b": 4.634, "c": 8.043, "beta": 92.78}, "sites": [["Ba", "2e", 0.2225, 0.25, 0.097], ["Sr", "2e", 0.7951, 0.25, 0.4107], ["As", "2e", 0.0056, 0.25, 0.7461]], "relaxed_in": "r²SCAN+rVV10", "starting_structure": "a calculated one from the Alexandria database"}, "ground_state": {"method": "r²SCAN+rVV10", "program": "dft", "energy_above_hull_meV_per_atom": 92, "magnetic_order": "ferromagnetic", "kind_of_order_is_decided_in_this_method": false}, "notes_on_the_results": {"notes": ["With 2% less and more volume (steps of 0.02 in ln V), and the shape and atoms relaxed, in the same magnetic order, the pressure changes by +0.29 and −0.26 GPa, which is a bulk modulus of 13.7 GPa. Each 1% of volume changes a by 0.53%, b by 0.26% and c by 0.21%, and the angles too.", "The integral of the spin density's size, which is 0.18 μB per atom, changes by +0.66% when squeezed and by −0.60% when stretched, so d ln m/d ln V is −0.31. The net moment changes by −0.004 and +0.005 μB per formula unit.", "In this method a strain lowers the structure's energy, so it is mechanically unstable, and these results are for it with its symmetry kept.", "The remaining notes are on the crystal's structure and ground state.", "The magnetic order is undecided, since no order with opposed spins was tried. DFT often gives a metal weak moments that the real one lacks, so this one's may not be real."]}, "run_times": {"this_property": ["r²SCAN+rVV10 relaxation in a fixed cell, 9 runs (6 atoms, 320 k-points, spin-polarised): from 14 s (1 step) to 2.0 min (4 steps) on 16 vCPUs, summing to 7.9 min."]}}